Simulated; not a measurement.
{"formula": "HfIrSb", "space_group": "F-43m", "property": "lattice thermal conductivity", "of": {"temperature_K": 300}, "method": {"name": "the phonons' Boltzmann equation with three-phonon, four-phonon and isotope scattering, and wave-like tunnelling between branches, on forces from r²SCAN", "program": "The DFT code, phono3py 4.13 and FourPhonon 1.3, with our own scripts for the force constants", "known_error": "In our test of r²SCAN near 300 K on 44 crystals that are bonded in three dimensions, it lay typically 13% above single crystals' measured values and 50% above polycrystals', and one in ten was off by a factor of 2."}, "notes": ["The conductivity is a mean over directions, for the perfect lattice as it is at 0 K, whether or not that survives to this temperature.", "The force constants were fitted to the forces in 78 randomly displaced supercells, with Born charges found by perturbation theory with r²SCAN.", "The strongest bonds set the cubic forces' share, which says little of a loosely held atom.", "The carriers' medians are weighted by the heat that each mode carries, and that of the free path needn't be the product of the other two. These medians follow whichever modes still carry the heat, so more scattering can raise them.", "Branches are counted from the lowest at each wavevector.", "The phonons' mesh has 4,913 wavevectors, and a listed mode's share of the heat is that of all its equivalent wavevectors together. The modes nearest Γ also stand for the longer waves that the mesh misses, so their shares, and those of the lowest frequencies, depend on the mesh.", "The grains' walls are taken to scatter every phonon.", "The crystal is taken as perfectly ordered, and any mixing of its elements on one kind of site, as in a solid solution, would usually lower the conductivity, and greatly if their masses differ widely.", "Wavevectors q are in the reciprocal axes of the conventional cell.", "The values leave out spin–orbit coupling.", "The remaining notes are on the crystal's structure and ground state.", "The gap in r²SCAN is typically 20 to 30% too narrow, by our tests.", "With spin–orbit coupling a gap in r²SCAN is usually too narrow, so it needn't be nearer the real one than the gap without."], "values": {"conductivity_W_per_m_K": 22, "isotopically_pure_conductivity_W_per_m_K": 22, "conductivity_in_100_nm_grains_W_per_m_K": 13, "frequency_below_which_heat_is_carried_in_100_nm_grains_cm-1": {"50%": 98, "90%": 151}, "percent_of_heat_by_the_lowest_three_branches_in_100_nm_grains": 74, "lattice_thermal_diffusivity_mm2_per_s": 11, "isochoric_heat_capacity_MJ_per_m3_K": 1.91, "heat_carriers": {"median_free_path_nm": 54, "median_speed_km_per_s": 2.2, "median_lifetime_ps": 24, "percent_of_heat_capacity_that_carries_half_the_heat": 5.5}, "frequency_below_which_heat_is_carried_cm-1": {"50%": 84, "90%": 144}, "percent_of_heat_by_frequency_cm-1": {"0 to 20": 4, "20 to 40": 14, "40 to 60": 12, "60 to 80": 16, "80 to 100": 16, "100 to 120": 12, "120 to 140": 13, "140 to 160": 9, "over 160": 3}, "percent_of_heat_by_branch": {"1": 26, "2": 22, "3": 34, "4": 6, "5": 6, "6": 5, "7 to 9": 1}, "modes_that_carry_the_most_heat": [{"branch": 3, "at": "q = (1/17, 1/17, 1/17)", "equivalent_wavevectors": 8, "frequency_cm-1": 25, "speed_km_per_s": 4.6, "lifetime_ps": 160, "percent_of_heat": 3.0}, {"branch": 3, "at": "q = (2/17, 0, 0)", "equivalent_wavevectors": 6, "frequency_cm-1": 28, "speed_km_per_s": 4.4, "lifetime_ps": 180, "percent_of_heat": 2.2}, {"branch": 3, "at": "q = (3/17, 1/17, 1/17)", "equivalent_wavevectors": 24, "frequency_cm-1": 46, "speed_km_per_s": 4.3, "lifetime_ps": 48, "percent_of_heat": 1.7}, {"branch": 1, "at": "q = (1/17, 1/17, 1/17)", "equivalent_wavevectors": 8, "frequency_cm-1": 13, "speed_km_per_s": 2.4, "lifetime_ps": 280, "percent_of_heat": 1.4}, {"branch": 2, "at": "q = (1/17, 1/17, 1/17)", "equivalent_wavevectors": 8, "frequency_cm-1": 13, "speed_km_per_s": 2.4, "lifetime_ps": 280, "percent_of_heat": 1.4}, {"branch": 3, "at": "q = (2/17, 2/17, 0)", "equivalent_wavevectors": 12, "frequency_cm-1": 40, "speed_km_per_s": 4.4, "lifetime_ps": 62, "percent_of_heat": 1.3}, {"branch": 1, "at": "q = (3/17, 1/17, 1/17)", "equivalent_wavevectors": 24, "frequency_cm-1": 25, "speed_km_per_s": 2.4, "lifetime_ps": 110, "percent_of_heat": 1.2}, {"branch": 3, "at": "q = (4/17, 2/17, 0)", "equivalent_wavevectors": 24, "frequency_cm-1": 62, "speed_km_per_s": 4.2, "lifetime_ps": 35, "percent_of_heat": 1.1}], "heat_capacity_weighted_anharmonic_linewidth_percent_of_frequency": 0.27, "cubic_forces_at_classical_thermal_displacements_percent_of_harmonic": 12, "four_phonon_percent_of_heat_carrying_phonons_scattering": 7, "tunnelling_percent_of_conductivity": 0}, "structure": {"cell": {"a": 6.299}, "sites": [["Hf", "4a", 0, 0, 0], ["Ir", "4c", 0.25, 0.25, 0.25], ["Sb", "4b", 0.5, 0.5, 0.5]], "relaxed_in": "r²SCAN", "starting_structure": "a calculated one from the Open Quantum Materials Database"}, "ground_state": {"method": "r²SCAN", "program": "dft", "energy_above_hull_meV_per_atom": 0, "magnetic_order": "none"}, "notes_on_the_results": {"notes": ["The conductivity would be 9% higher without four-phonon scattering, and unchanged in the relaxation-time approximation.", "Our own correction for the longest sound waves, which phono3py's mesh samples poorly, gives 5% of the conductivity.", "By the fitted force constants, the lowest optical mode at Γ is 163 cm⁻¹, with 64% of its kinetic energy on Hf, 20% on Ir and 17% on Sb; and the lowest mode of the waves that double the cell, at L, is 85 cm⁻¹, moving the atoms mostly across the wavevector, with 57% of its kinetic energy on Ir, 28% on Hf and 15% on Sb. A mode can be low because its atoms are heavy, so these shares needn't show which atom is held most loosely.", "A separate calculation of its harmonic spectrum, by frozen waves, found no imaginary mode at its own wavevectors."]}, "run_times": {"this_property": ["Drawing of randomly displaced supercells: 1 s on 4 vCPUs (AMD EPYC).", "r²SCAN single point, 74 runs: from 21 s (18 atoms, 18 k-points) to 52 s (24 atoms, 24 k-points) on 4 vCPUs (AMD EPYC), summing to 44 min.", "r²SCAN single point, 8 runs (30 atoms): from 15 s (16 k-points) to 25 s (30 k-points) on 16 vCPUs (AMD EPYC), summing to 2.7 min.", "r²SCAN DFPT permittivity and Born charges with their ground state (3 atoms, 7×7×7 k-mesh, further k-points of its own for the field's response): 18 s on 4 vCPUs (AMD EPYC).", "phono3py and FourPhonon, phonon Boltzmann transport with three-phonon scattering and randomly sampled four-phonon processes, after a fit of force constants to given forces (3 atoms, 4,913 three-phonon q-points): 87 s on 16 vCPUs (AMD EPYC).", "Together these used 4.0 vCPU-hours."]}}